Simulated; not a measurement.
{"formula": "MgZn4S5", "space_group": "P3m1", "property": "surface energy and band edges", "of": {"face": "(1 0 -1 0)", "terminations": ["Mg2Zn3S5, with Zn5S5 at 1.11 Å beneath it as cut", "Zn5S5, with Mg2Zn3S5 at 1.11 Å beneath it as cut"]}, "method": {"name": "r²SCAN on a slab, with HSE06 for the band edges that are marked so", "program": "dft", "known_error": "In our tests on ten faces, ionisation energies were on average 0.4 eV off in HSE06 and 0.8 in r²SCAN, and up to 1.1 and 1.7 too low (MgO), and seven faces' affinities 0.3 and 0.4 eV off on average, and up to 0.9 and 1.2; the surface energy is untested."}, "notes": ["The cut breaks 6.6 Zn–S (2.35 Å) and 1.6 Mg–S (2.39 Å) bonds per nm², for the two new faces together.", "The slab's two sides differ, so its energy and stress are their means, and any pair of numbers is in the order of the terminations.", "The slab is bare and stoichiometric. A learned potential (PET-OMat) chose its cut and starting positions, from which r²SCAN relaxed it, with its middle held. A reconstruction may have been missed.", "The remaining notes are on the crystal's structure and ground state.", "The gap in r²SCAN is typically 20 to 30% too narrow, by our tests."], "structure": {"cell": {"a": 3.844, "c": 31.549}, "sites": [["Mg", "1a", 0, 0, 0], ["Mg", "1a", 0, 0, 0.2048], ["Zn", "1a", 0, 0, 0.4055], ["Zn", "1a", 0, 0, 0.6023], ["Zn", "1a", 0, 0, 0.7991], ["Zn", "1b", "1/3", "2/3", 0.1022], ["Zn", "1b", "1/3", "2/3", 0.3071], ["Zn", "1b", "1/3", "2/3", 0.5039], ["Zn", "1b", "1/3", "2/3", 0.7007], ["Zn", "1b", "1/3", "2/3", 0.8974], ["S", "1a", 0, 0, 0.1269], ["S", "1a", 0, 0, 0.3313], ["S", "1a", 0, 0, 0.5281], ["S", "1a", 0, 0, 0.725], ["S", "1a", 0, 0, 0.9221], ["S", "1b", "1/3", "2/3", 0.0283], ["S", "1b", "1/3", "2/3", 0.2331], ["S", "1b", "1/3", "2/3", 0.4297], ["S", "1b", "1/3", "2/3", 0.6266], ["S", "1b", "1/3", "2/3", 0.8233]], "relaxed_in": "r²SCAN", "starting_structure": "a calculated one from the Alexandria database", "slab": {"atoms": 120, "thickness_A": 20.0, "surface_cell": {"a": 3.84, "b": 31.55, "gamma": 90.0}}}, "values": {"mean_surface_energy_J_per_m2": 0.51, "ionisation_energy_eV": [6.07, 6.5], "electron_affinity_eV": [3.26, 3.69], "ionisation_energy_hse06_eV": [6.52, 6.94], "electron_affinity_hse06_eV": [3.07, 3.48], "mean_tensile_surface_stress_averaged_over_directions_N_per_m": 0.1, "outer_atoms_move_out_from_slab_middle_A": [{"Mg": -0.22, "Zn": -0.6, "S": {"least": 0.04, "greatest": 0.18}}, {"Zn": {"least": -0.6, "greatest": -0.46}, "S": {"least": 0.04, "greatest": 0.39}}]}, "ground_state": {"method": "r²SCAN", "program": "dft", "energy_above_hull_meV_per_atom": 18, "magnetic_order": "none"}, "run_times": {"this_property": ["The learned potential PET-OMat, first guess at the structure, which DFT may not use (20 atoms): 7 s on 4 vCPUs (Intel Xeon).", "The learned potential PET-OMat, screening and relaxations of candidate slabs, 4 runs (at most 128 atoms): from 61 s (1 face) to 3.4 min (15 faces) on 16 vCPUs, summing to 7.5 min.", "r²SCAN relaxation in a fixed cell (120 atoms, 3 k-points, cell with vacuum, 4 steps): 5 s on one H100 GPU.", "r²SCAN relaxation in a fixed cell, 3 runs (cell with vacuum): from 55 s (80 atoms, 5 k-points, 4 steps) to 3.9 min (180 atoms, 3 k-points, 5 steps) on 16 vCPUs (AMD EPYC), summing to 6.9 min.", "r²SCAN single point, 4 runs: from 28 s (20 atoms, 52 k-points) to 7.2 min (120 atoms, 4 k-points, cell with vacuum) on 4 vCPUs, summing to 8.9 min.", "r²SCAN single point, 6 runs: from 50 s (80 atoms, 6 k-points, cell with vacuum) to 8.3 min (120 atoms, 30 k-points, cell with vacuum) on 16 vCPUs (AMD EPYC), summing to 18 min.", "r²SCAN single point with band energies, 2 runs (cell with vacuum): 4.0 min (120 atoms, 6 k-points, bands at 15 k-points) and 7.5 min (180 atoms, 4 k-points, bands at 11 k-points) on 16 vCPUs (AMD EPYC).", "HSE06 single point (20 atoms, 36 k-points): 25 s on 16 vCPUs (AMD EPYC).", "r²SCAN single point with band energies (20 atoms, 36 k-points, bands at 1 k-point): 19 s on 4 vCPUs (AMD EPYC).", "r²SCAN single point, 6 runs: from 27 s (80 atoms, 4 k-points, cell with vacuum) to 8.7 min (120 atoms, 30 k-points, cell with vacuum) on 16 vCPUs (AMD EPYC), summing to 14 min.", "r²SCAN single point (20 atoms, 48 k-points): 33 s on 4 vCPUs (AMD EPYC).", "HSE06 single point, 2 runs (cell with vacuum): 4.9 min (80 atoms, 4 k-points) and 5.4 min (120 atoms, 2 k-points) on 16 vCPUs (AMD EPYC).", "Together these used 19 vCPU-hours and 5 s of an H100.", "These runs were for 4 cuts of its faces together."]}}